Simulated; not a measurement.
{"formula": "Hg2VF8", "space_group": "C2/m", "property": "refractive index and optical absorption", "method": {"name": "r²SCAN+U by independent particles, moved to HSE06's gap, without excitons, local fields, phonons or spin–orbit coupling", "program": "dft", "known_error": "We have no test on magnets, and in our tests on 54 other crystals with direct gaps over 1.2 eV, it missed the refractive index measured below the gap by 3% on average."}, "notes": ["In a magnet one shift for all transitions is crude, and those within an ion's own shell, which colour many such crystals, are missing. If p, d or f levels of Hg form a band edge, spin–orbit coupling mixes them, which can brighten a weak or forbidden transition, though not one that parity forbids, and can shrink the spread between polarisations.", "The onsets share the error of HSE06's gap. In our tests on 44 magnetic insulators of 3d metals, HSE06 missed the measured gap, mostly an edge of absorption, by 0.7 eV on average, and was usually too wide.", "The remaining notes are on the crystal's structure and ground state.", "In our tests on five chlorides and bromides, the gap in r²SCAN with a U was up to 1.5 eV too narrow. We have tested no fluoride, whose gap may be several eV too narrow.", "r²SCAN+U can choose the wrong magnetic order, or give one to a crystal that really has none.", "A U can give moments to a compound with one d electron that really has none, as it does the metal SrVO₃, and VO₂, whose ions really pair."], "caution": "The crystal's structure or ground state is in some doubt; see the notes after the results.", "values": {"refractive_index_at_long_wavelengths": 1.72, "electronic_permittivity": 2.95, "refractive_index_at_589_nm": 1.75, "refractive_index_at_589_nm_by_polarisation": {"along b": 1.68, "at 51° from a": 1.76, "at 31° from c": 1.81}, "birefringence_at_long_wavelengths": 0.117, "birefringence_at_589_nm": 0.128, "abbe_number": 32, "onset_of_direct_absorption_at_1_per_μm_eV": 3.52, "onset_above_band_gap_eV": 0.14, "onset_of_direct_absorption_at_10_per_μm_eV": 5.34, "direct_absorption_at_589_nm_per_μm": 0, "efficiency_of_an_ideal_solar_cell_0.5_μm_thick_by_direct_absorption_percent": 0.4}, "structure": {"cell": {"a": 9.491, "b": 7.348, "c": 4.571, "beta": 110.13}, "sites": [["Hg", "4i", 0.3402, 0, 0.635], ["V", "2a", 0, 0, 0], ["F", "4i", 0.1156, 0, 0.7662], ["F", "4i", 0.4059, 0, 0.1862], ["F", "8j", 0.1292, 0.1748, 0.2587]], "relaxed_in": "r²SCAN+U (U = 1 eV on V)", "starting_structure": "a calculated one from the Alexandria database"}, "ground_state": {"method": "r²SCAN+U", "program": "dft", "energy_above_hull_meV_per_atom": 0, "magnetic_order": "antiferromagnetic"}, "notes_on_the_results": {"notes": ["Every transition is moved up by 1.75 eV, which makes the least direct gap 3.50 eV, as in HSE06. The band gap in HSE06 is 3.38 eV, and without phonons nothing is absorbed between the two.", "The transition across r²SCAN+U's least direct gap is forbidden or nearly so: its Kane energy 2|p|²/m is under 0.01 eV. No transition at that point up to 3.0 eV higher has a mean Kane energy of 1 eV.", "Some polarisation reaches 1 per μm at 3.51 eV, and each has done so by 4.02 eV. But they don't all reach it at once until 4.30 eV.", "Up to 10 eV, the mean ε₂, smoothed by 0.1 eV, has peaks of 0.35 at 4.6 eV, 3.0 at 7.4 eV and 3.0 at 8.2 eV.", "The remaining notes are on the crystal's structure and ground state.", "The crystal's relaxation moved far from the starting structure."]}, "run_times": {"this_property": ["HSE06 single point with band energies (22 atoms, 30 k-points, bands at 8 k-points, spin-polarised): 3.0 min on 16 vCPUs (Intel Xeon).", "r²SCAN+U single point with independent-particle optics (22 atoms, 128 k-points, 184 bands, k·p interpolation between the k-points, spin-polarised): 4.8 min on 16 vCPUs (Intel Xeon).", "r²SCAN+U single point with independent-particle optics (22 atoms, 128 k-points, 1 k-point for the optics, 42 empty bands, spin-polarised): 74 s on 16 vCPUs (Intel Xeon).", "Together these used 2.4 vCPU-hours."]}}